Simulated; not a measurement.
{"material": "Y₅Sn₃ on 4H-SiC(0001)", "family": "contacts to silicon carbide", "design": {"semiconductor": "4H-SiC", "face": "(0001)", "contact": "Y5Sn3"}, "name": "Y₅Sn₃ on 4H-SiC(0001)", "semiconductor": "4H-SiC", "semiconductor_face": "(0001)", "contact": "Y5Sn3", "contact_structure": "relaxed from COD 1527516", "contact_space_group": "P6_3/mcm", "spin": "none, so any magnetic order is left out", "terminating_element": null, "segregated_element": null, "method": "Periodic cells of alternating semiconductor and contact, each with two interfaces and its own orientation of the contact, which takes the strain. The learned potential PET-MAD chose each cell's endings and arrangement. Our DFT code then relaxed all but the semiconductor's middle in r²SCAN (PAW, 480 eV). A barrier joins r²SCAN's Fermi level to the bulk's HSE06 band edges through the electrostatic potential in that middle, with spin–orbit coupling in the valence edge. It is the named face's, and the interface energy is the mean of that face's and the opposite one's. The interface energy is against the bulk semiconductor and the strained contact, whose strain energy is the learned potential's, at the chemical potentials given, which are in the middle of any range that is left free, and against the pure element for any added atoms. That with no reservoir has each cell at the potentials that favour it least, of those that the two crystals allow. A relaxation has settled once its forces are under 0.12 eV/Å and the next step promises under 0.03 eV, or once they are under 0.35 eV/Å and two steps have gained under 0.03 eV.", "check_against_measurements": {"summary": "This method failed its comparison with measurements on such contacts. Against 8 published barriers of cleanly laid or reacted contacts on bare 6H-SiC, it was 0.39 eV off (root mean square), and 0.18 eV too high on average. Seven more, on oxygen-covered 3C-SiC, were 0.71 eV too low. Over all 15, the difference between two contacts was 0.51 eV off, which is worse than the 0.41 eV of predicting none, and had the right sign in only 12 of 23 pairs that differ by 0.2 eV or more. Most compounds, and interface energies, are unchecked. The calculated gaps are 0.11 to 0.14 eV under the measured ones in Hara's thesis (Kyoto University). So these values are this method's, and aren't known to be a real contact's.", "properties": {}}, "notes": ["with one cell, the barrier is that of the arrangement found, and another search could give a different one", "on this polar face the barrier is rough, as the potential's slope in the semiconductor's middle is followed in a straight line to the face", "every interface is clean and at 0 K; the search lets the outer 3 to 4 Å of each crystal mix, which for a reactive metal can take up most or all of the contact, as that may be only 11 Å thick", "the search is short and can miss the lowest arrangement, and the barriers have no image lowering or band bending", "the k-mesh is shifted to leave out the zone's centre, so states at a band's very edge aren't sampled; a negative barrier means that the Fermi level lies in the band, and its size is rough", "VASP supplied the band edges' small steps from the k-mesh to the true extrema, and the spin–orbit shift", "the search could add or remove outer atoms, so the element that meets the contact needn't be the one that usually ends this face"], "electron_barrier_eV": 1.8, "hole_barrier_eV": 1.33, "hse06_band_gap_eV": 3.14, "interface_energy_J_per_m2": 1.78, "interface_energy_with_no_reservoir_J_per_m2": 1.82, "values_are": "means over the cells", "cells_without_a_result": 0, "barrier_standard_error_eV": 0.27, "barrier_standard_error_is": "from the 0.27 eV by which such a contact's cells usually scatter", "chemical_potentials_against_the_elements_eV": {"Si": -0.36, "C": -0.36, "Y": -0.75, "Sn": -1.25}, "cells": [{"contact_face": "(0001)", "contact_strains_percent": [3.0, 3.0], "area_angstrom2": 73.7, "formula": "C81Si80Sn15Y25", "electron_barrier_eV": 1.8, "hole_barrier_eV": 1.33, "interface_energy_J_per_m2": 1.78, "rough_electron_barrier_at_the_opposite_face_eV": 1.24, "k_mesh": [4, 4, 1], "largest_force_eV_per_angstrom": 0.071, "relaxation_settled": true, "thickest_mixed_layer_angstrom": 0.0, "contact_atoms": 40, "contact_atoms_over_3.6_angstrom_from_the_semiconductors": 26, "structure_from_the_learned_potential": {"lattice_angstrom": [[9.227, 0.0, 0.0], [-4.614, 7.991, 0.0], [6.456, -3.477, 38.133]], "species": ["Sn", "Sn", "Y", "Y", "Y", "Sn", "Sn", "Sn", "Sn", "Y", "Y", "Y", "Y", "Y", "Y", "C", "C", "C", "C", "C", "C", "C", "C", "C", "Si", "Si", "Si", "Si", "Si", "Si", "Si", "Si", "Si", "C", "C", "C", "C", "C", "C", "C", "C", "C", "Si", "Si", "Si", "Si", "Si", "Si", "Si", "Si", "Si", "C", "C", "C", "C", "C", "C", "C", "C", "C", "Si", "Si", "Si", "Si", "Si", "Si", "Si", "Si", "Si", "C", "C", "C", "C", "C", "C", "C", "C", "C", "Si", "Si", "Si", "Si", "Si", "Si", "Si", "Si", "Si", "C", "C", "C", "C", "C", "C", "C", "C", "C", "Si", "Si", "Si", "Si", "Si", "Si", "Si", "Si", "Si", "C", "C", "C", "C", "C", "C", "C", "C", "C", "Si", "Si", "Si", "Si", "Si", "Si", "Si", "Si", "Si", "C", "C", "C", "C", "C", "C", "C", "C", "C", "Si", "Si", "Si", "Si", "Si", "Si", "Si", "Si", "Si", "C", "C", "C", "C", "C", "C", "C", "C", "C", "Si", "Si", "Si", "Si", "Si", "Si", "Si", "Si", "Si", "C", "C", "C", "C", "C", "C", "C", "C", "C", "Si", "Si", "Si", "Si", "Si", "Si", "Si", "Si", "Y", "Y", "Y", "Y", "Sn", "Sn", "Sn", "Y", "Y", "Sn", "Sn", "Sn", "Y", "Y", "Y", "Y", "Y", "Sn", "Sn", "Y", "Sn", "Y", "Y", "Y", "Y"], "cartesian_positions_angstrom": [[2.109, 4.572, -16.104], [3.534, 2.138, -16.938], [6.116, 1.897, -15.23], [-0.203, 6.754, -15.582], [3.364, 7.173, -15.428], [-1.036, 4.036, -14.346], [4.185, 4.159, -14.234], [-3.022, 7.826, -14.436], [6.119, -0.059, -12.751], [-0.259, 1.618, -12.547], [1.532, 4.707, -12.607], [3.292, 1.625, -12.498], [6.14, 3.36, -12.063], [4.455, 6.338, -12.068], [-1.37, 6.304, -12.16], [-3.072, 5.331, -10.515], [1.538, 2.655, -10.52], [7.692, 2.624, -10.414], [3.104, 0.021, -10.434], [3.037, 5.344, -10.428], [4.598, 2.62, -10.408], [9.199, 0.028, -10.412], [0.031, 5.339, -10.444], [1.538, 7.99, -10.359], [4.551, 4.41, -9.789], [-3.068, 7.164, -9.79], [-1.482, 4.413, -9.794], [6.149, 1.735, -9.738], [0.027, 7.114, -9.762], [3.041, 7.121, -9.74], [0.003, 1.779, -9.741], [3.067, 1.772, -9.728], [1.535, 4.434, -9.767], [4.616, 4.441, -7.897], [-1.54, 4.44, -7.9], [-3.075, 7.099, -7.896], [6.15, 1.773, -7.859], [-0.002, 7.1, -7.872], [3.075, 7.102, -7.859], [0.007, 1.78, -7.859], [3.066, 1.775, -7.854], [1.536, 4.431, -7.876], [4.617, 6.213, -7.252], [6.152, 3.554, -7.254], [-1.54, 6.212, -7.255], [7.691, 0.888, -7.229], [1.535, 0.881, -7.23], [4.612, 0.883, -7.231], [3.076, 3.554, -7.239], [-0.002, 3.554, -7.238], [1.536, 6.211, -7.236], [1.538, 6.213, -5.348], [4.614, 0.886, -5.345], [3.078, 3.553, -5.351], [4.617, 6.214, -5.359], [7.69, 0.887, -5.345], [6.151, 3.553, -5.359], [-1.54, 6.214, -5.361], [1.538, 0.884, -5.344], [-0.001, 3.553, -5.35], [3.078, 7.101, -4.724], [6.152, 1.777, -4.724], [4.615, 4.44, -4.725], [-3.076, 7.099, -4.724], [-0.001, 1.775, -4.721], [-1.54, 4.44, -4.725], [-0.001, 7.1, -4.724], [3.077, 1.775, -4.722], [1.538, 4.439, -4.722], [3.076, 7.103, -2.836], [6.152, 1.776, -2.836], [4.614, 4.44, -2.836], [-3.076, 7.103, -2.836], [0.0, 1.776, -2.836], [-1.538, 4.44, -2.836], [0.0, 7.103, -2.836], [3.076, 1.776, -2.836], [1.538, 4.44, -2.836], [0.0, 0.0, -2.205], [7.69, 2.664, -2.205], [6.152, 5.327, -2.205], [-1.538, 7.991, -2.205], [1.538, 2.664, -2.205], [0.0, 5.327, -2.205], [1.538, 7.991, -2.205], [4.614, 2.664, -2.205], [3.076, 5.327, -2.205], [0.0, 0.0, -0.312], [7.69, 2.664, -0.312], [6.152, 5.327, -0.312], [-1.538, 7.991, -0.312], [1.538, 2.664, -0.312], [0.0, 5.327, -0.312], [1.538, 7.991, -0.312], [4.614, 2.664, -0.312], [3.076, 5.327, -0.312], [3.076, 7.103, 0.312], [6.152, 1.776, 0.312], [4.614, 4.44, 0.312], [-3.076, 7.103, 0.312], [0.0, 1.776, 0.312], [-1.538, 4.44, 0.312], [0.0, 7.103, 0.312], [3.076, 1.776, 0.312], [1.538, 4.44, 0.312], [3.076, 7.103, 2.199], [6.152, 1.776, 2.199], [4.614, 4.44, 2.199], [-3.076, 7.103, 2.199], [0.0, 1.776, 2.199], [-1.538, 4.44, 2.199], [0.0, 7.103, 2.199], [3.076, 1.776, 2.199], [1.538, 4.44, 2.199], [1.538, 6.215, 2.83], [4.614, 0.888, 2.83], [3.076, 3.552, 2.83], [4.614, 6.215, 2.83], [7.69, 0.888, 2.83], [6.152, 3.552, 2.83], [-1.538, 6.215, 2.83], [1.538, 0.888, 2.83], [0.0, 3.552, 2.83], [1.536, 6.218, 4.721], [4.617, 0.89, 4.726], [3.074, 3.555, 4.726], [4.614, 6.215, 4.721], [7.692, 0.89, 4.721], [6.153, 3.555, 4.73], [-1.537, 6.214, 4.73], [1.537, 0.887, 4.725], [-0.001, 3.552, 4.73], [3.076, 7.104, 5.335], [6.157, 1.778, 5.349], [4.613, 4.442, 5.353], [-3.078, 7.1, 5.349], [-0.0, 1.775, 5.353], [-1.537, 4.44, 5.361], [0.001, 7.105, 5.352], [3.076, 1.777, 5.346], [1.535, 4.444, 5.349], [3.077, 1.777, 7.221], [3.076, 7.105, 7.22], [6.164, 1.78, 7.238], [1.532, 4.449, 7.237], [-3.077, 7.094, 7.236], [0.005, 1.775, 7.244], [0.002, 7.109, 7.244], [4.61, 4.439, 7.245], [-1.536, 4.441, 7.272], [6.164, 0.005, 7.854], [3.067, 5.337, 7.854], [4.612, 7.981, 7.85], [1.554, 2.668, 7.881], [3.067, 0.014, 7.882], [4.61, 2.651, 7.882], [-0.001, 5.337, 7.893], [6.148, 5.323, 7.891], [-1.528, 2.665, 7.894], [1.474, 2.727, 9.708], [-1.562, 7.909, 9.708], [4.696, 2.692, 9.709], [6.178, 0.007, 9.752], [3.055, 5.353, 9.753], [4.602, 7.966, 9.748], [-1.513, 2.67, 9.843], [-0.016, 5.35, 9.84], [6.141, 5.306, 9.838], [-0.017, 7.165, 10.32], [4.569, 4.404, 10.321], [0.059, 1.759, 10.318], [1.527, 4.432, 10.368], [6.146, 1.791, 10.368], [-3.066, 7.101, 10.361], [3.074, 7.108, 10.447], [-1.538, 4.443, 10.523], [3.075, 1.78, 11.149], [5.506, 4.505, 13.058], [-0.363, 6.294, 13.058], [-0.528, 2.531, 13.039], [-3.265, 7.625, 13.077], [2.094, 4.334, 13.112], [5.786, 1.348, 13.121], [3.095, 7.109, 14.254], [3.047, 1.744, 14.609], [0.334, 7.555, 16.201], [0.224, 1.295, 16.195], [4.06, 4.514, 16.161], [0.715, 4.439, 16.185], [6.551, 2.48, 16.178], [-2.624, 6.326, 16.092], [3.22, 1.955, 17.806], [2.987, 7.04, 17.956], [1.974, 4.335, 19.505], [-3.288, 7.844, 18.741], [-0.591, 6.324, 19.318], [5.79, 1.242, 19.636], [5.306, 4.306, 19.377], [-0.58, 2.602, 19.265], [2.998, 1.556, 21.3], [2.233, 6.63, 21.748]]}, "structure_relaxed_in_r2scan": {"lattice_angstrom": [[9.227, 0.0, 0.0], [-4.614, 7.991, 0.0], [6.507, -3.406, 37.973]], "species": ["Sn", "Sn", "Y", "Y", "Y", "Sn", "Sn", "Sn", "Sn", "Y", "Y", "Y", "Y", "Y", "Y", "C", "C", "C", "C", "C", "C", "C", "C", "C", "Si", "Si", "Si", "Si", "Si", "Si", "Si", "Si", "Si", "C", "C", "C", "C", "C", "C", "C", "C", "C", "Si", "Si", "Si", "Si", "Si", "Si", "Si", "Si", "Si", "C", "C", "C", "C", "C", "C", "C", "C", "C", "Si", "Si", "Si", "Si", "Si", "Si", "Si", "Si", "Si", "C", "C", "C", "C", "C", "C", "C", "C", "C", "Si", "Si", "Si", "Si", "Si", "Si", "Si", "Si", "Si", "C", "C", "C", "C", "C", "C", "C", "C", "C", "Si", "Si", "Si", "Si", "Si", "Si", "Si", "Si", "Si", "C", "C", "C", "C", "C", "C", "C", "C", "C", "Si", "Si", "Si", "Si", "Si", "Si", "Si", "Si", "Si", "C", "C", "C", "C", "C", "C", "C", "C", "C", "Si", "Si", "Si", "Si", "Si", "Si", "Si", "Si", "Si", "C", "C", "C", "C", "C", "C", "C", "C", "C", "Si", "Si", "Si", "Si", "Si", "Si", "Si", "Si", "Si", "C", "C", "C", "C", "C", "C", "C", "C", "C", "Si", "Si", "Si", "Si", "Si", "Si", "Si", "Si", "Y", "Y", "Y", "Y", "Sn", "Sn", "Sn", "Y", "Y", "Sn", "Sn", "Sn", "Y", "Y", "Y", "Y", "Y", "Sn", "Sn", "Y", "Sn", "Y", "Y", "Y", "Y"], "cartesian_positions_angstrom": [[1.987, 4.531, -16.026], [3.222, 1.554, -16.029], [6.155, 1.916, -15.324], [-0.084, 6.791, -15.488], [3.272, 7.166, -15.44], [-0.974, 4.032, -14.378], [4.208, 4.169, -14.303], [-3.104, 7.808, -14.387], [6.126, -0.031, -12.785], [-0.22, 1.651, -12.515], [1.537, 4.705, -12.588], [3.295, 1.642, -12.565], [6.16, 3.325, -12.076], [4.437, 6.337, -12.07], [-1.367, 6.303, -12.162], [-3.076, 5.325, -10.526], [1.535, 2.659, -10.518], [7.699, 2.627, -10.401], [3.1, 0.017, -10.434], [3.041, 5.338, -10.42], [4.603, 2.628, -10.412], [9.203, 0.025, -10.404], [0.028, 5.337, -10.431], [1.541, 7.991, -10.355], [4.557, 4.405, -9.79], [-3.067, 7.162, -9.792], [-1.481, 4.412, -9.792], [6.152, 1.73, -9.734], [0.031, 7.118, -9.759], [3.038, 7.123, -9.735], [0.012, 1.781, -9.733], [3.064, 1.774, -9.756], [1.532, 4.427, -9.763], [4.615, 4.44, -7.893], [-1.54, 4.44, -7.893], [-3.074, 7.099, -7.894], [6.151, 1.774, -7.853], [-0.002, 7.101, -7.866], [3.075, 7.102, -7.854], [0.004, 1.778, -7.856], [3.069, 1.774, -7.869], [1.536, 4.433, -7.872], [4.616, 6.213, -7.251], [6.151, 3.553, -7.25], [-1.539, 6.212, -7.252], [7.689, 0.886, -7.23], [1.538, 0.885, -7.236], [4.611, 0.884, -7.236], [3.073, 3.549, -7.242], [0.0, 3.552, -7.237], [1.535, 6.212, -7.237], [1.538, 6.213, -5.346], [4.611, 0.886, -5.346], [3.076, 3.552, -5.35], [4.617, 6.212, -5.354], [7.689, 0.888, -5.342], [6.152, 3.555, -5.353], [-1.541, 6.214, -5.354], [1.539, 0.885, -5.347], [-0.002, 3.551, -5.347], [3.078, 7.101, -4.723], [6.149, 1.777, -4.723], [4.614, 4.438, -4.723], [-3.076, 7.101, -4.722], [-0.001, 1.773, -4.72], [-1.539, 4.44, -4.723], [-0.002, 7.1, -4.723], [3.077, 1.774, -4.721], [1.537, 4.44, -4.722], [3.076, 7.103, -2.836], [6.152, 1.776, -2.836], [4.614, 4.44, -2.836], [-3.076, 7.103, -2.836], [0.0, 1.776, -2.836], [-1.538, 4.44, -2.836], [0.0, 7.103, -2.836], [3.076, 1.776, -2.836], [1.538, 4.44, -2.836], [0.0, 0.0, -2.205], [7.69, 2.664, -2.205], [6.152, 5.327, -2.205], [-1.538, 7.991, -2.205], [1.538, 2.664, -2.205], [0.0, 5.327, -2.205], [1.538, 7.991, -2.205], [4.614, 2.664, -2.205], [3.076, 5.327, -2.205], [0.0, 0.0, -0.312], [7.69, 2.664, -0.312], [6.152, 5.327, -0.312], [-1.538, 7.991, -0.312], [1.538, 2.664, -0.312], [0.0, 5.327, -0.312], [1.538, 7.991, -0.312], [4.614, 2.664, -0.312], [3.076, 5.327, -0.312], [3.076, 7.103, 0.312], [6.152, 1.776, 0.312], [4.614, 4.44, 0.312], [-3.076, 7.103, 0.312], [0.0, 1.776, 0.312], [-1.538, 4.44, 0.312], [0.0, 7.103, 0.312], [3.076, 1.776, 0.312], [1.538, 4.44, 0.312], [3.076, 7.103, 2.199], [6.152, 1.776, 2.199], [4.614, 4.44, 2.199], [-3.076, 7.103, 2.199], [0.0, 1.776, 2.199], [-1.538, 4.44, 2.199], [0.0, 7.103, 2.199], [3.076, 1.776, 2.199], [1.538, 4.44, 2.199], [1.538, 6.215, 2.83], [4.614, 0.888, 2.83], [3.076, 3.552, 2.83], [4.614, 6.215, 2.83], [7.69, 0.888, 2.83], [6.152, 3.552, 2.83], [-1.538, 6.215, 2.83], [1.538, 0.888, 2.83], [0.0, 3.552, 2.83], [1.536, 6.215, 4.716], [4.618, 0.89, 4.723], [3.076, 3.554, 4.722], [4.615, 6.213, 4.716], [7.692, 0.89, 4.717], [6.154, 3.554, 4.727], [-1.535, 6.212, 4.727], [1.539, 0.884, 4.722], [-0.003, 3.552, 4.727], [3.076, 7.103, 5.332], [6.158, 1.778, 5.35], [4.614, 4.441, 5.352], [-3.076, 7.097, 5.348], [0.001, 1.774, 5.351], [-1.538, 4.439, 5.362], [0.003, 7.104, 5.351], [3.077, 1.777, 5.348], [1.534, 4.443, 5.349], [3.077, 1.777, 7.219], [3.076, 7.105, 7.21], [6.166, 1.778, 7.238], [1.531, 4.449, 7.237], [-3.078, 7.091, 7.234], [0.003, 1.772, 7.24], [0.002, 7.108, 7.239], [4.607, 4.44, 7.24], [-1.535, 4.44, 7.274], [6.163, 0.002, 7.852], [3.067, 5.339, 7.852], [4.611, 7.978, 7.846], [1.552, 2.666, 7.872], [3.067, 0.012, 7.873], [4.61, 2.652, 7.874], [-0.002, 5.34, 7.889], [6.144, 5.319, 7.885], [-1.526, 2.662, 7.888], [1.47, 2.731, 9.702], [-1.562, 7.904, 9.703], [4.699, 2.694, 9.705], [6.178, 0.013, 9.75], [3.05, 5.35, 9.75], [4.609, 7.961, 9.743], [-1.518, 2.66, 9.847], [-0.01, 5.35, 9.842], [6.137, 5.312, 9.832], [-0.009, 7.17, 10.325], [4.561, 4.408, 10.329], [0.061, 1.747, 10.312], [1.53, 4.432, 10.355], [6.14, 1.787, 10.357], [-3.065, 7.104, 10.351], [3.076, 7.107, 10.426], [-1.542, 4.443, 10.491], [3.074, 1.779, 11.101], [5.512, 4.501, 12.999], [-0.393, 6.274, 12.987], [-0.556, 2.521, 12.958], [-3.296, 7.622, 13.028], [2.086, 4.345, 13.041], [5.769, 1.32, 13.045], [3.071, 7.101, 14.258], [3.037, 1.767, 14.534], [0.289, 7.545, 16.122], [0.215, 1.267, 16.137], [4.038, 4.476, 16.126], [0.72, 4.429, 16.069], [6.521, 2.458, 16.08], [-2.68, 6.398, 16.088], [3.069, 1.811, 17.787], [3.029, 7.107, 17.82], [2.06, 4.35, 19.348], [-3.299, 7.674, 19.254], [-0.474, 6.329, 19.147], [5.797, 1.34, 19.427], [5.382, 4.492, 19.208], [-0.492, 2.502, 19.194], [3.303, 1.922, 21.423], [2.223, 6.682, 21.423]]}}], "run_times": ["structure search with the learned potential PET-MAD (201 atoms): 945 s on 16 vCPUs (AMD EPYC).", "r²SCAN relaxation in our DFT code (201 atoms): 412 s on 16 vCPUs (Intel Xeon).", "r²SCAN single point in our DFT code (201 atoms): 1,177 s on 16 vCPUs (Intel Xeon)."]}